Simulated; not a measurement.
{"formula": "CdGaSbTe", "space_group": "R3m", "property": "refractive index and optical absorption", "method": {"name": "r²SCAN+rVV10 by independent particles, moved to HSE06's gap, without excitons, local fields, phonons or spin–orbit coupling", "program": "dft", "known_error": "In our test on PbTe, whose gap spin–orbit coupling nearly closes, this method falsely made it a solar cell of 28% efficiency."}, "notes": ["The remaining notes are on the crystal's structure and ground state.", "The ground state's two gaps alone don't show whether spin–orbit coupling has inverted the bands.", "Without spin–orbit coupling, a narrow gap in r²SCAN+rVV10 of a compound of Sb, Te, Hg or Tl can be too wide as well as too narrow.", "With spin–orbit coupling a gap in r²SCAN+rVV10 is usually too narrow, unless the bands are inverted, so it needn't be nearer the real one than the gap without."], "caution": "Some of these results are doubtful; see the notes after them.", "values": {"refractive_index_at_long_wavelengths": 3.32, "electronic_permittivity": 11.0, "refractive_index_at_589_nm": 3.86, "refractive_index_at_589_nm_by_polarisation": {"across c": 3.84, "along c": 3.91}, "birefringence_at_long_wavelengths": 0.147, "birefringence_at_589_nm": 0.07, "abbe_number": null, "onset_of_direct_absorption_at_1_per_μm_eV": 0.75, "onset_above_band_gap_eV": 0.07, "onset_of_direct_absorption_at_10_per_μm_eV": 2.1, "direct_absorption_at_589_nm_per_μm": 10, "efficiency_of_an_ideal_solar_cell_0.5_μm_thick_by_direct_absorption_percent": 21.3}, "structure": {"cell": {"a": 4.419, "c": 22.229}, "sites": [["Cd", "3a", 0, 0, 0], ["Ga", "3a", 0, 0, 0.4945], ["Sb", "3a", 0, 0, 0.1249], ["Te", "3a", 0, 0, 0.6143]], "relaxed_in": "r²SCAN+rVV10", "starting_structure": "a calculated one, made by putting other elements into a structure from the Materials Project or the Crystallography Open Database and relaxing it with the learned potential PET-OMat"}, "ground_state": {"method": "r²SCAN+rVV10", "program": "dft", "energy_above_hull_meV_per_atom": 42, "magnetic_order": "none"}, "notes_on_the_results": {"notes": ["Spin–orbit coupling takes much of HSE06's gap, so this spectrum, which lacks it, may be far from the real one.", "Every transition is moved up by 0.36 eV, which makes the least direct gap 0.69 eV, as in HSE06. That is also its band gap.", "The transition across r²SCAN+rVV10's least direct gap, at Γ, is allowed: its Kane energy 2|p|²/m is 8.42 eV, as a mean over polarisations (13 across c and 0.00 along c). That is summed over the 2 transitions within about 0.03 eV of the lowest.", "Some polarisation reaches 1 per μm at 0.72 eV, and at 1.00 eV all of them do, a spread of 0.28 eV. By axis, it is first reached at 0.72 eV across c and 1.00 eV along c.", "Up to 8 eV, the mean ε₂, smoothed, has peaks of 11 at 2.6 eV and 17 at 4.1 eV.", "Light of 589 nm lies above the direct gap, so the index there is the real part of a complex one, which we haven't tested and which can change fast with the wavelength. The mean index rises by 0.1677 from 656 to 486 nm, for an Abbe number of 17.0, which doesn't count, since the crystal absorbs at or near those wavelengths.", "Sunlight (AM1.5G) offers 61.0 mA/cm² above the band gap of 0.69 eV, of which a film 500 nm thick on a mirror, with no reflection at its front, absorbs 56.7. With only the radiative loss of a perfect absorber with that gap, a film's efficiency would be 21.3%. That is as uncertain as the absorption near the edge.", "The shift exceeds the gap that it corrects, so the strength of the absorption near the edge is uncertain. If p, d or f levels of Sb and Te form a band edge, spin–orbit coupling mixes them, which can shrink the spread between polarisations.", "Spin–orbit coupling, which is left out, narrows the least direct gap by 0.28 eV, and may move the onsets by as much. A solar cell's efficiency could be far from this one.", "The onsets share the error of HSE06's gap. In our tests on 27 semiconductors to which it gave under 1 eV, HSE06 missed the measured gap by 0.2 eV on average."]}, "run_times": {"this_property": ["HSE06 single point (4 atoms, 108 k-points): 12 s on 16 vCPUs (AMD EPYC).", "r²SCAN+rVV10 single point with independent-particle optics, 2 runs (4 atoms, 256 k-points): 19 s (1 k-point for the optics, 7 empty bands) and 14 min (23 empty bands) on 4 vCPUs (AMD EPYC).", "Together these used 60 vCPU-minutes."]}}